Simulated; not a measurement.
{"material": "amorphous SiO₂/largely crystalline HfO₂ with an oxide layer of 75% Te and 25% La", "family": "dipole layers between amorphous silica and largely crystalline hafnia", "design": {"dopant": "Te", "codopant": "La", "share": 25}, "added_cations_1e14_per_cm2": {"La": 1.81, "Te": 5.44}, "method": "Learned potentials made this structure. NEP89 quenched the two films, and PET-MAD relaxed them, and then, with every mass set to 25 u, melted the middle of the stack at 5000 K, held it at 3200 K for 4.5 ps, cooled it to 1400 K in 9 ps and then to 100 K, and relaxed it. r²SCAN at 500 eV (PAW, Γ point, dipole correction) then relaxed it for up to 12 steps, towards 0.12 eV/Å. Atoms tagged 0 stayed where the potentials put them, and those tagged 2 moved as one body. The undoped stacks' and crystalline oxides' values were calculated beforehand in the DFT code, with the same PAW files. A threshold shift is the vacuum step of a blank, which is the same stack with a layer of HfO₂, less this stack's.", "check_against_measurements": "This method missed its check: for six elements, differences between mean shifts were 0.32 V off, where 0.25 was allowed and predicting no change gives 0.44. That supports a large change's direction, and not its size. The other quantities are unchecked. No measured shift was compared for Te.", "limits": "There is no silicon channel, gate metal or fixed charge, and the layer was put at the interface by hand. The potentials have no explicit long-range electrostatics. PET-MAD's energies favour large dipoles more than r²SCAN's do, so it probably exaggerates differences between layers. The slab's free faces can set its gap. The melt's height is fixed by an assumed volume for each oxide, which the added thickness mostly repeats.", "note": "This is one small glass. Its step scatters from glass to glass by 0.6 to 1.2 V, depending on the layer, so only the mean of many is a prediction. A state's shares are as the DFT code divides it among the atoms, and another division would give other shares.", "zero_of_the_shifts": "The blank only adds HfO₂ to HfO₂, which should shift nothing, yet its vacuum step lies 0.26 ± 0.05 V from that of the stack with no layer, for an unknown cause. So the zero of these shifts is unsure by about that much, and those from the blank were mostly more negative than the measured ones.", "threshold_shift_of_all_cells_V": {"mean": -0.716, "standard_error": 0.081, "cells": 128, "mean_from_the_stack_with_no_layer": -0.451}, "r2SCAN": {"vacuum_step_hafnia_less_silica_eV": -1.907, "slab_gap_eV": 3.286, "highest_filled_state_shares": {"O": 0.86, "Si": 0.01, "Hf": 0.0, "Te": 0.13, "La": 0.01}, "lowest_empty_state_shares": {"O": 0.43, "Si": 0.01, "Hf": 0.29, "Te": 0.26, "La": 0.01}, "threshold_shift_V": 0.941, "largest_force_left_eV_per_angstrom": 0.099, "dopants": {"La": {"effective_coordination_number": 5.75, "oxygen_bond_angstrom": 2.474, "share_of_its_oxygens_on_Si": 0.31, "share_of_its_oxygens_on_Hf": 0.46}, "Te": {"effective_coordination_number": 3.25, "oxygen_bond_angstrom": 1.922, "share_of_its_oxygens_on_Si": 0.33, "share_of_its_oxygens_on_Hf": 0.43}}, "Si_O_Si_bridges": 43, "oxygens_on_one_Si": 10, "O_O_bonds": 0}, "HSE06_on_that_structure": {"vacuum_step_hafnia_less_silica_eV": -2.041, "slab_gap_eV": 4.197}, "structure_from_the_learned_potentials": {"cell_angstrom": [10.5, 10.5, 30.0], "elements": "O Si Si Si O O O Si O O O O O O O Si O O Si Si O O Si O O Si O O Si O Si O Si O Si O O O Si O O O O O Si Si O O O Si O O O O Si O O Si O O O O O Si O Si O Si Si Si O O O O Hf O O O Hf Hf O Hf O Hf Hf O O Hf O O O O Hf O O O O Hf Hf O O O Hf O O Hf O O O O Hf O Hf Hf O O Hf Hf Hf O O O O O O O O O Hf O O Hf Hf Hf Hf O O O O Hf O O O O O O O O Te La Te O Te O La O O O Te O O O O Te O Te O", "tags": "00010101100101010011101101110001011110000001000010010101011110101100010112121211111222221212111212222222112122211212121121221211112122121122211111111111111111111111111", "positions_angstrom": [[7.743, 0.365, 5.636], [9.655, 6.299, 8.254], [7.18, 1.645, 6.511], [0.418, 5.708, 13.147], [1.966, 5.513, 5.838], [2.732, 3.984, 9.8], [10.245, 7.582, 7.469], [1.951, 9.027, 10.338], [3.864, 6.989, 14.771], [6.762, 8.245, 5.441], [7.498, 1.3, 8.089], [1.319, 10.27, 14.549], [8.402, 5.485, 7.604], [1.91, 8.184, 16.084], [0.429, 5.288, 8.176], [9.726, 7.469, 11.006], [3.124, 0.401, 6.862], [3.268, 7.054, 7.6], [4.669, 5.888, 13.837], [2.08, 3.659, 11.252], [9.257, 3.81, 9.736], [9.973, 4.476, 5.884], [4.562, 7.386, 11.113], [1.337, 4.826, 12.105], [5.882, 6.712, 7.428], [3.152, 3.125, 13.874], [9.811, 6.429, 12.22], [7.094, 10.184, 10.2], [1.796, 0.036, 7.732], [5.55, 1.588, 6.311], [4.544, 6.226, 8.187], [4.361, 6.311, 12.3], [3.195, 3.532, 8.278], [5.943, 8.183, 11.4], [0.727, 2.427, 15.585], [9.672, 9.796, 16.833], [3.811, 4.547, 14.271], [1.057, 1.199, 8.626], [6.973, 10.341, 8.638], [4.412, 6.795, 5.302], [4.245, 4.676, 7.804], [9.366, 8.758, 5.45], [4.045, 2.17, 8.387], [0.216, 3.566, 16.628], [7.913, 9.271, 6.03], [8.308, 4.665, 6.206], [7.144, 5.593, 5.403], [2.264, 9.379, 8.777], [0.707, 8.03, 10.623], [2.872, 6.86, 6.022], [5.365, 10.351, 8.28], [4.688, 6.53, 9.752], [7.734, 9.245, 7.679], [1.414, 6.845, 13.763], [6.051, 6.814, 5.817], [9.525, 1.026, 10.454], [7.751, 3.126, 6.18], [7.177, 9.228, 11.512], [10.08, 5.051, 14.402], [0.422, 7.511, 20.876], [3.303, 8.428, 11.01], [1.903, 3.441, 7.266], [9.142, 6.774, 9.688], [0.908, 4.65, 6.743], [1.019, 2.486, 11.026], [2.27, 6.967, 15.134], [0.64, 10.018, 6.761], [0.274, 8.526, 6.27], [4.538, 0.976, 7.429], [0.62, 1.179, 10.207], [1.712, 7.989, 5.632], [8.654, 8.587, 11.46], [3.57, 5.539, 18.717], [2.262, 5.784, 22.877], [10.217, 2.348, 20.595], [10.235, 2.288, 22.67], [8.503, 3.155, 12.452], [2.263, 9.284, 22.88], [5.038, 2.385, 20.592], [4.723, 5.811, 20.545], [6.64, 1.92, 14.473], [10.188, 5.672, 20.413], [0.874, 9.675, 18.836], [3.728, 9.283, 24.277], [6.393, 0.54, 23.175], [7.508, 2.291, 22.878], [4.98, 5.789, 22.693], [6.393, 7.538, 23.176], [9.051, 0.814, 20.167], [5.023, 0.537, 24.65], [7.576, 8.001, 17.122], [7.838, 4.04, 24.694], [10.244, 9.395, 20.452], [8.963, 3.778, 20.058], [3.618, 4.038, 20.741], [7.505, 9.289, 22.88], [0.933, 0.521, 21.073], [3.728, 2.282, 24.277], [8.985, 2.288, 24.258], [10.277, 7.538, 24.625], [7.837, 0.541, 24.693], [10.234, 5.787, 22.67], [3.727, 5.783, 24.275], [4.98, 9.288, 22.694], [8.415, 4.561, 17.105], [2.298, 0.618, 19.323], [2.58, 7.532, 24.694], [8.416, 8.989, 19.762], [2.58, 4.033, 24.693], [5.024, 7.534, 24.651], [1.148, 0.533, 23.158], [3.706, 2.185, 19.054], [1.225, 9.896, 16.669], [1.148, 4.033, 23.156], [6.162, 0.554, 21.061], [2.58, 0.533, 24.698], [7.381, 4.267, 18.769], [8.985, 5.787, 24.258], [2.358, 3.88, 19.145], [6.15, 4.11, 20.972], [10.278, 4.035, 24.626], [9.282, 9.35, 14.193], [10.276, 0.538, 24.626], [5.024, 4.037, 24.652], [8.528, 6.166, 19.457], [4.981, 2.29, 22.694], [5.859, 9.273, 19.063], [6.189, 5.576, 14.189], [4.686, 9.085, 20.69], [3.595, 7.482, 20.611], [2.263, 2.282, 22.88], [7.153, 7.597, 19.033], [1.148, 7.534, 23.156], [8.984, 9.287, 24.258], [7.296, 0.327, 19.358], [7.507, 5.788, 22.879], [6.036, 5.865, 18.883], [1.077, 2.271, 19.133], [7.838, 7.538, 24.692], [6.393, 4.039, 23.176], [10.233, 9.288, 22.67], [6.578, 2.272, 19.174], [7.18, 0.402, 17.336], [3.623, 0.268, 20.724], [5.254, 10.19, 15.118], [1.443, 10.456, 10.952], [9.876, 1.762, 14.871], [1.855, 5.669, 16.069], [10.311, 0.241, 13.579], [4.71, 1.367, 16.794], [5.491, 0.715, 13.582], [3.099, 10.326, 17.681], [4.33, 5.041, 16.985], [6.182, 7.478, 21.015], [7.844, 3.917, 14.507], [7.032, 10.149, 12.824], [1.465, 1.404, 16.553], [0.683, 5.231, 18.641], [10.432, 5.417, 16.698], [5.761, 3.795, 17.267], [1.619, 3.02, 14.375], [0.949, 4.099, 21.0], [3.226, 3.047, 12.253], [8.276, 2.618, 10.649], [3.97, 1.956, 14.603], [7.954, 9.579, 16.072], [3.108, 3.608, 17.111]]}, "structure_after_r2SCAN": {"cell_angstrom": [10.5, 10.5, 30.0], "elements": "O Si Si Si O O O Si O O O O O O O Si O O Si Si O O Si O O Si O O Si O Si O Si O Si O O O Si O O O O O Si Si O O O Si O O O O Si O O Si O O O O O Si O Si O Si Si Si O O O O Hf O O O Hf Hf O Hf O Hf Hf O O Hf O O O O Hf O O O O Hf Hf O O O Hf O O Hf O O O O Hf O Hf Hf O O Hf Hf Hf O O O O O O O O O Hf O O Hf Hf Hf Hf O O O O Hf O O O O O O O O Te La Te O Te O La O O O Te O O O O Te O Te O", "tags": "00010101100101010011101101110001011110000001000010010101011110101100010112121211111222221212111212222222112122211212121121221211112122121122211111111111111111111111111", "positions_angstrom": [[7.743, 0.365, 5.636], [9.655, 6.299, 8.254], [7.18, 1.645, 6.511], [0.725, 5.812, 13.164], [1.966, 5.513, 5.838], [2.803, 4.016, 9.801], [10.245, 7.582, 7.469], [2.028, 9.029, 10.346], [4.306, 7.014, 14.638], [6.762, 8.245, 5.441], [7.498, 1.3, 8.089], [1.668, 10.497, 14.491], [8.402, 5.485, 7.604], [2.456, 8.319, 15.905], [0.429, 5.288, 8.176], [9.836, 7.44, 11.029], [3.124, 0.401, 6.862], [3.268, 7.054, 7.6], [5.052, 5.878, 13.71], [2.233, 3.662, 11.269], [9.225, 3.759, 9.755], [9.973, 4.476, 5.884], [4.655, 7.39, 11.078], [1.531, 4.841, 12.135], [5.882, 6.712, 7.428], [3.477, 3.162, 13.861], [10.03, 6.473, 12.305], [7.193, 10.187, 10.188], [1.796, 0.036, 7.732], [5.55, 1.588, 6.311], [4.544, 6.226, 8.187], [4.576, 6.248, 12.212], [3.195, 3.532, 8.278], [6.026, 8.197, 11.332], [1.156, 2.599, 15.725], [10.208, 9.671, 16.599], [4.248, 4.535, 14.205], [1.057, 1.199, 8.626], [6.973, 10.341, 8.638], [4.412, 6.795, 5.302], [4.245, 4.676, 7.804], [9.366, 8.758, 5.45], [4.045, 2.17, 8.387], [0.812, 3.776, 16.769], [7.913, 9.271, 6.03], [8.308, 4.665, 6.206], [7.144, 5.593, 5.403], [2.264, 9.379, 8.777], [0.785, 8.037, 10.613], [2.872, 6.86, 6.022], [5.365, 10.351, 8.28], [4.724, 6.533, 9.73], [7.734, 9.245, 7.679], [1.782, 6.946, 13.668], [6.051, 6.814, 5.817], [9.642, 1.024, 10.558], [7.751, 3.126, 6.18], [7.284, 9.201, 11.476], [10.469, 5.208, 14.522], [1.04, 7.615, 20.792], [3.378, 8.414, 11.014], [1.903, 3.441, 7.266], [9.235, 6.7, 9.74], [0.908, 4.65, 6.743], [1.158, 2.504, 11.021], [2.721, 7.057, 14.997], [0.64, 10.018, 6.761], [0.274, 8.526, 6.27], [4.538, 0.976, 7.429], [0.721, 1.19, 10.226], [1.712, 7.989, 5.632], [8.727, 8.515, 11.461], [4.199, 5.651, 18.615], [2.877, 5.865, 22.768], [10.819, 2.431, 20.492], [10.85, 2.37, 22.561], [8.954, 3.144, 12.539], [2.878, 9.365, 22.77], [5.628, 2.452, 20.462], [5.328, 5.891, 20.442], [6.904, 1.982, 14.364], [10.805, 5.775, 20.319], [1.419, 9.794, 18.699], [4.343, 9.364, 24.168], [7.008, 0.621, 23.066], [8.123, 2.372, 22.768], [5.595, 5.87, 22.584], [7.008, 7.619, 23.066], [9.652, 0.894, 20.052], [5.638, 0.618, 24.54], [8.14, 7.977, 17.032], [8.453, 4.121, 24.585], [10.853, 9.485, 20.334], [9.572, 3.844, 19.923], [4.221, 4.13, 20.633], [8.12, 9.371, 22.771], [1.55, 0.604, 20.958], [4.343, 2.364, 24.168], [9.6, 2.369, 24.149], [10.892, 7.62, 24.515], [8.452, 0.622, 24.584], [10.848, 5.868, 22.561], [4.342, 5.864, 24.166], [5.595, 9.37, 22.585], [8.961, 4.663, 17.001], [2.881, 0.732, 19.172], [3.195, 7.614, 24.584], [9.036, 9.071, 19.617], [3.195, 4.114, 24.584], [5.638, 7.616, 24.541], [1.763, 0.614, 23.049], [4.298, 2.289, 18.933], [1.729, 9.992, 16.53], [1.763, 4.114, 23.046], [6.79, 0.633, 20.943], [3.195, 0.614, 24.589], [7.981, 4.341, 18.684], [9.6, 5.868, 24.148], [2.925, 4.029, 19.038], [6.766, 4.172, 20.856], [10.893, 4.116, 24.517], [9.523, 9.991, 13.93], [10.89, 0.619, 24.516], [5.638, 4.118, 24.542], [9.126, 6.23, 19.376], [5.596, 2.371, 22.585], [6.478, 9.358, 18.954], [6.585, 5.599, 14.022], [5.302, 9.178, 20.576], [4.223, 7.57, 20.518], [2.878, 2.363, 22.77], [7.764, 7.658, 18.944], [1.762, 7.615, 23.046], [9.599, 9.369, 24.148], [7.911, 0.395, 19.221], [8.122, 5.87, 22.769], [6.638, 5.924, 18.785], [1.684, 2.398, 19.063], [8.453, 7.619, 24.583], [7.008, 4.12, 23.067], [10.848, 9.369, 22.561], [7.151, 2.332, 19.018], [7.843, 0.424, 17.165], [4.234, 0.355, 20.567], [5.604, 10.237, 15.062], [1.563, 10.473, 10.965], [10.257, 2.026, 15.043], [2.286, 5.79, 15.944], [10.757, 0.759, 13.544], [5.27, 1.456, 16.688], [5.743, 0.744, 13.518], [3.655, 10.429, 17.538], [4.937, 5.155, 16.886], [6.798, 7.566, 20.915], [8.178, 3.949, 14.552], [7.163, 10.083, 12.804], [1.879, 1.514, 16.627], [1.341, 5.435, 18.628], [10.912, 5.591, 16.604], [6.355, 3.896, 17.075], [1.971, 3.157, 14.443], [1.545, 4.182, 20.921], [3.406, 3.049, 12.238], [8.408, 2.584, 10.816], [4.248, 1.958, 14.573], [8.463, 9.54, 15.928], [3.687, 3.762, 17.008]]}, "run_times": ["melt and quench of 2 cells with the learned potential PET-MAD, 64 runs (167 atoms): 2,096 to 5,328 s each on 4 vCPUs (AMD EPYC, Intel Xeon).", "r²SCAN relaxation, 128 runs (167 atoms): 142 to 1,165 s each on 16 vCPUs (AMD EPYC, Intel Xeon).", "HSE06 single point, 4 runs (167 atoms): 651 to 1,505 s each on 16 vCPUs (AMD EPYC, Intel Xeon)."]}